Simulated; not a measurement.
{"formula": "Pd2RhSe6", "space_group": "C2/m", "property": "Bader charges", "method": {"name": "r²SCAN+rVV10, with Bader's analysis of the density", "program": "our DFT code", "known_error": "In our tests on over 100 crystals, our DFT code's and VASP's mean charges of an element differed by 0.01 e in the median, and by about 0.3 e at most, in perchlorates, where our DFT code's match a calculation with all the electrons."}, "notes": ["A Bader charge is not an oxidation state: in a salt it's usually smaller, and in an alloy it also counts how the atoms share the space.", "Our own script averages the atoms' charges, and gives any maximum of the density on a bond between two like atoms of a non-metal or metalloid to those atoms.", "Electrons between the atoms, as in an electride, count as an atom's unless the density has a maximum there."], "values": {"mean_charges_e": {"Pd": 0.29, "Rh": 0.33, "Se": -0.15}, "mean_basin_volumes_Å3": {"Pd": 15.5, "Rh": 15.4, "Se": 24.4}}, "structure": {"cell": {"a": 10.807, "b": 3.756, "c": 11.11, "beta": 121.17}, "sites": [["Pd", "4i", 0.3321, 0, 0.6673], ["Rh", "2a", 0, 0, 0], ["Se", "4i", 0.0977, 0, 0.4358], ["Se", "4i", 0.234, 0, 0.2253], ["Se", "4i", 0.4351, 0, 0.1039]], "relaxed_in": "r²SCAN+rVV10", "starting_structure": "a calculated one from the Alexandria database"}, "ground_state": {"method": "r²SCAN+rVV10", "program": "our DFT code", "energy_above_hull_meV_per_atom": 59, "magnetic_order": "none"}, "run_times": {"this_property": ["Our DFT code, r²SCAN+rVV10 single point with Bader charges (9 atoms, 540 k-points): 18 s on 16 vCPUs (AMD EPYC)."]}}